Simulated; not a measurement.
{"formula": "Y2Ni3Zn", "space_group": "P6_3/mmc", "property": "Bader charges", "method": {"name": "r²SCAN, with Bader's analysis of the density", "program": "our DFT code", "known_error": "In our tests on over 100 crystals, our DFT code's and VASP's mean charges of an element differed by 0.01 e in the median, and by about 0.3 e at most, in perchlorates, where our DFT code's match a calculation with all the electrons."}, "notes": ["A Bader charge is not an oxidation state: in a salt it's usually smaller, and in an alloy it also counts how the atoms share the space.", "Our own script averages the atoms' charges, and gives any maximum of the density on a bond between two like atoms of a non-metal or metalloid to those atoms.", "Electrons between the atoms, as in an electride, count as an atom's unless the density has a maximum there."], "values": {"mean_charges_e": {"Y": 1.47, "Ni": -0.84, "Zn": -0.41}, "mean_basin_volumes_Å3": {"Y": 15.0, "Ni": 16.6, "Zn": 15.5}}, "structure": {"cell": {"a": 5.213, "c": 8.103}, "sites": [["Y", "4f", "1/3", "2/3", 0.0598], ["Ni", "6h", 0.8329, 0.6658, 0.25], ["Zn", "2a", 0, 0, 0]], "relaxed_in": "r²SCAN", "starting_structure": "a calculated one from the Alexandria database"}, "ground_state": {"method": "r²SCAN", "program": "our DFT code", "energy_above_hull_meV_per_atom": 44, "magnetic_order": "none"}, "run_times": {"this_property": ["Our DFT code, r²SCAN single point with Bader charges (12 atoms, 600 k-points): 29 s on 4 vCPUs (AMD EPYC)."]}}